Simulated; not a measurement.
{"formula": "C4H12O3P2", "space_group": "C2/c", "property": "phonon spectrum", "method": {"name": "harmonic phonons by finite displacements in r²SCAN+rVV10", "program": "The DFT code for the forces and phonopy 4.13 for the dynamical matrices, with our own scripts for the force constants, their interpolation and the sums", "known_error": "In our tests of r²SCAN on insulators without moments, the highest optical frequency at Γ, without any longitudinal shift, was typically 1.3% from the measured one (91 crystals) and the entropy at 298 K 1.2% (62), with nine in ten within about 6 and 4%, but one soft polar mode was 30% too low. Those tests had phonopy's usual interpolation, and not this one, which hasn't been tested against measurement. It's least sure for the softest sound waves, which it can make too stiff or too soft, and so for the displacements, above all in layers, chains or molecules."}, "notes": ["The force constants are from frozen waves at 6 distinct wavevectors, on a superlattice that is at least 11 Å across.", "The LO–TO splitting is from Born charges and ε∞ found by perturbation theory with r²SCAN.", "The sums over the modes are given whether or not the crystal survives to each temperature, and leave out anharmonicity and thermal expansion.", "The low modes, which move whole molecules or free atoms against one another, weren't tested against measurement.", "An instability between the calculated wavevectors could be missed, as could a weak one to a uniform strain.", "The Debye temperature is that of a Debye spectrum with the same mean frequency, and can lie far from the usual one, which rests on the sound waves.", "Wavevectors q are in the reciprocal axes of the conventional cell. After ≡ comes the shortest equivalent one.", "The remaining notes are on the crystal's structure and ground state.", "In a crystal of molecules, the gap in r²SCAN+rVV10 was typically 35 to 45% narrower than by G₀W₀ in our tests."], "caution": "Some of these results are doubtful; see the notes after them.", "structure": {"cell": {"a": 7.886, "b": 8.48, "c": 11.989, "beta": 109.44}, "sites": [["C", "8f", -0.0001, 0.2059, 0.0315], ["C", "8f", 0.2597, 0.4101, 0.1876], ["H", "8f", 0.0157, 0.2627, 0.9537], ["H", "8f", 0.1047, 0.1168, 0.0641], ["H", "8f", 0.1328, 0.1516, 0.4922], ["H", "8f", 0.1596, 0.1957, 0.781], ["H", "8f", 0.209, 0.0402, 0.8871], ["H", "8f", 0.2865, 0.4959, 0.2589], ["P", "8f", 0.0269, 0.3586, 0.1379], ["O", "4e", 0, 0.2653, 0.25], ["O", "8f", 0.1009, 0.4924, 0.4001]], "relaxed_in": "r²SCAN+rVV10", "starting_structure": "a calculated one from the Materials Project"}, "values": {"has_imaginary_modes": null, "highest_frequency_cm-1": 3162, "optical_frequencies_at_gamma_cm-1": [59, 64, 65, 71, 77, 84, 88, 100, 113, 117, 127, 131, 145, 158, 168, 185, 187, 189, 201, 222, 228, 238, 249, 253, 257, 266, 268, 271, 272, 290, 302, 305, 306, 330, 330, 347, 363, 373, 375, 448, 453, 467, 475, 631, 634, 707, 713, 744, 748, 756, 756, 759, 761, 838, 853, 858, 865, 865, 868, 877, 889, 892, 924, 935, 936, 939, 947, 951, 951, 955, 967, 1199, 1204, 1209, 1219, 1282, 1282, 1305, 1305, 1311, 1314, 1324, 1328, 1424, 1427, 1427, 1428, 1439, 1440, 1442, 1442, 1446, 1455, 1461, 1461, 1463, 1466, 1466, 1468, 3018, 3018, 3020, 3021, 3038, 3038, 3040, 3040, 3112, 3112, 3114, 3114, 3122, 3122, 3122, 3123, 3131, 3131, 3134, 3134, 3162, 3162, 3162, 3162], "frequencies_at_zone_boundary_cm-1": {"q = (0, 0, 1/2)": [33, 33, 36, 36, 56, 56, 72, 72, 87, 87, 113, 113, 120, 120, 142, 142, 162, 162, 187, 187, 194, 194, 224, 224, 244, 244, 257, 257, 267, 267, 271, 271, 297, 297, 305, 305, 331, 331, 360, 360, 376, 376, 449, 449, 472, 472, 632, 632, 711, 711, 747, 747, 757, 757, 760, 760, 852, 852, 864, 864, 867, 867, 890, 890, 927, 927, 935, 935, 942, 942, 950, 950, 963, 963, 1201, 1201, 1217, 1217, 1283, 1283, 1305, 1305, 1314, 1314, 1326, 1326, 1425, 1425, 1428, 1428, 1438, 1438, 1444, 1444, 1449, 1449, 1462, 1462, 1464, 1464, 1468, 1468, 3018, 3018, 3021, 3021, 3038, 3038, 3040, 3040, 3112, 3112, 3114, 3114, 3122, 3122, 3123, 3123, 3131, 3131, 3134, 3134, 3162, 3162, 3162, 3162], "q = (1, 0, 0)": [43, 56, 62, 68, 75, 78, 86, 88, 95, 99, 99, 102, 117, 129, 134, 138, 165, 166, 190, 195, 200, 202, 226, 231, 236, 243, 246, 251, 254, 263, 264, 267, 284, 296, 307, 309, 331, 332, 348, 356, 369, 382, 453, 453, 464, 474, 631, 634, 709, 710, 747, 748, 754, 757, 759, 760, 841, 857, 862, 862, 871, 873, 886, 891, 897, 899, 928, 929, 940, 943, 946, 951, 966, 971, 1205, 1214, 1214, 1225, 1286, 1286, 1298, 1302, 1319, 1323, 1324, 1326, 1426, 1427, 1427, 1428, 1432, 1435, 1439, 1443, 1451, 1454, 1459, 1460, 1470, 1472, 1472, 1473, 3018, 3019, 3020, 3021, 3037, 3037, 3041, 3042, 3112, 3112, 3114, 3114, 3121, 3121, 3124, 3125, 3131, 3132, 3133, 3133, 3161, 3161, 3162, 3162], "q = (1/2, 1/2, 0)": [44, 51, 62, 64, 68, 74, 75, 84, 90, 97, 98, 105, 110, 126, 130, 143, 161, 168, 188, 189, 198, 198, 223, 234, 240, 241, 250, 251, 257, 265, 267, 270, 287, 298, 304, 304, 332, 334, 350, 358, 372, 375, 454, 457, 467, 474, 631, 634, 711, 713, 743, 744, 757, 758, 759, 761, 845, 856, 860, 861, 871, 880, 880, 889, 896, 901, 932, 933, 936, 944, 945, 954, 968, 968, 1200, 1206, 1209, 1240, 1285, 1289, 1300, 1302, 1319, 1323, 1324, 1324, 1423, 1424, 1427, 1429, 1433, 1441, 1441, 1445, 1451, 1453, 1456, 1457, 1463, 1466, 1470, 1478, 3018, 3018, 3020, 3022, 3037, 3037, 3041, 3041, 3112, 3112, 3113, 3115, 3120, 3122, 3123, 3124, 3131, 3131, 3133, 3134, 3161, 3162, 3162, 3162], "q = (1/2, 1/2, 1/2)": [48, 50, 56, 62, 70, 71, 78, 86, 92, 97, 98, 112, 114, 119, 123, 146, 163, 164, 185, 193, 196, 201, 227, 229, 238, 242, 248, 254, 257, 266, 267, 271, 286, 300, 301, 305, 335, 337, 350, 355, 370, 379, 454, 456, 471, 471, 631, 633, 712, 712, 742, 745, 757, 758, 760, 760, 853, 854, 860, 861, 875, 879, 882, 883, 889, 903, 932, 933, 937, 941, 950, 953, 962, 971, 1202, 1203, 1211, 1239, 1287, 1288, 1300, 1302, 1321, 1321, 1324, 1324, 1424, 1424, 1428, 1429, 1432, 1440, 1442, 1445, 1449, 1455, 1456, 1457, 1463, 1466, 1471, 1478, 3018, 3018, 3020, 3022, 3037, 3037, 3041, 3041, 3112, 3112, 3113, 3115, 3120, 3122, 3124, 3124, 3131, 3131, 3133, 3134, 3162, 3162, 3162, 3162], "q = (1, 0, 1/2) ≡ (0, 1, 1/2)": [53, 53, 66, 66, 73, 73, 82, 82, 102, 102, 103, 103, 122, 122, 135, 135, 165, 165, 192, 192, 201, 201, 231, 231, 236, 236, 249, 249, 260, 260, 265, 265, 292, 292, 308, 308, 332, 332, 350, 350, 376, 376, 452, 452, 470, 470, 633, 633, 710, 710, 747, 747, 756, 756, 759, 759, 850, 850, 861, 861, 873, 873, 887, 887, 898, 898, 928, 928, 942, 942, 949, 949, 968, 968, 1208, 1208, 1221, 1221, 1286, 1286, 1300, 1300, 1321, 1321, 1325, 1325, 1426, 1426, 1429, 1429, 1433, 1433, 1442, 1442, 1452, 1452, 1460, 1460, 1471, 1471, 1473, 1473, 3018, 3018, 3021, 3021, 3037, 3037, 3041, 3041, 3112, 3112, 3114, 3114, 3121, 3121, 3124, 3124, 3131, 3131, 3133, 3133, 3161, 3161, 3162, 3162]}, "dispersion_cm-1": {"(ζ, 0, 0)": {"ζ = 0": [0, 0, 0, 59, 64, 66, 71, 77, 84, 95, 100, 113, 117, 127, 132, 145, 158, "…", 3134, 3134, 3162, 3162, 3162, 3162], "ζ = 1/2*": [43, 43, 59, 64, 70, 71, 81, 83, 84, 91, 102, 109, 113, 131, 132, "…", 3134, 3161, 3161, 3162, 3162], "ζ = 1": [43, 56, 62, 68, 75, 78, 86, 88, 95, 99, 99, 102, 117, 129, 134, "…", 3133, 3161, 3161, 3162, 3162]}, "(0, ζ, 0)": {"ζ = 0": [0, 0, 0, 60, 64, 65, 71, 77, 84, 88, 100, 115, 117, 127, 131, 145, 158, "…", 3134, 3134, 3162, 3162, 3162, 3162], "ζ = 1/2*": [39, 43, 59, 64, 72, 78, 78, 80, 87, 93, 103, 104, 115, 119, 135, "…", 3134, 3161, 3162, 3162, 3162], "ζ = 1": [43, 56, 62, 68, 75, 78, 86, 88, 95, 99, 99, 102, 117, 129, 134, "…", 3133, 3161, 3161, 3162, 3162]}, "(0, 0, ζ)": {"ζ = 0": [0, 0, 0, 59, 64, 69, 71, 77, 84, 88, 100, 113, 117, 127, 142, 145, 158, "…", 3134, 3134, 3162, 3162, 3162, 3162], "ζ = 1/4*": [17, 18, 28, 49, 57, 66, 75, 79, 81, 86, 109, 112, 115, 126, 142, "…", 3134, 3134, 3162, 3162, 3162, 3162], "ζ = 1/2": [33, 33, 36, 36, 56, 56, 72, 72, 87, 87, 113, 113, 120, 120, 142, 142, 162, 162, 187, 187, 194, 194, 224, 224, 244, 244, 257, 257, 267, 267, "…", 3123, 3123, 3131, 3131, 3134, 3134, 3162, 3162, 3162, 3162]}}, "density_of_states": {"bin_width_cm-1": 200, "percent_of_modes": [17, 16, 3, 8, 14, 0, 9, 13, 0, 0, 0, 0, 0, 0, 0, 19]}, "mean_frequency_cm-1": 1163, "mean_frequency_by_element_cm-1": {"C": 701, "H": 1590, "P": 552, "O": 478}, "debye_temperature_of_the_mean_frequency_K": 2231, "widest_gap_cm-1": 1540, "branch_groups": [{"branches": 16, "range_cm-1": [0, 146], "kinetic_energy_percent": {"C": 38, "O": 28, "P": 20, "H": 14}}, {"branches": 2, "range_cm-1": [158, 171], "kinetic_energy_percent": {"O": 46, "C": 26, "H": 21}}, {"branches": 4, "range_cm-1": [183, 202], "kinetic_energy_percent": {"H": 84}}, {"branches": 10, "range_cm-1": [220, 274], "kinetic_energy_percent": {"H": 53, "C": 30, "O": 12}}, {"branches": 4, "range_cm-1": [284, 310], "kinetic_energy_percent": {"H": 46, "C": 28, "O": 17}}, {"branches": 2, "range_cm-1": [327, 339], "kinetic_energy_percent": {"H": 28, "O": 28, "P": 26, "C": 19}}, {"branches": 4, "range_cm-1": [346, 382], "kinetic_energy_percent": {"O": 45, "C": 19, "P": 18, "H": 18}}, {"branches": 4, "range_cm-1": [448, 475], "kinetic_energy_percent": {"O": 53, "P": 21, "C": 14, "H": 12}}, {"branches": 2, "range_cm-1": [630, 636], "kinetic_energy_percent": {"O": 59, "C": 14, "P": 14, "H": 13}}, {"branches": 2, "range_cm-1": [707, 714], "kinetic_energy_percent": {"C": 59, "H": 20, "P": 13}}, {"branches": 6, "range_cm-1": [742, 762], "kinetic_energy_percent": {"C": 40, "H": 38, "P": 19}}, {"branches": 18, "range_cm-1": [838, 972], "kinetic_energy_percent": {"H": 56, "C": 19, "P": 12, "O": 12}}, {"branches": 4, "range_cm-1": [1199, 1242], "kinetic_energy_percent": {"O": 53, "P": 38}}, {"branches": 2, "range_cm-1": [1282, 1292], "kinetic_energy_percent": {"H": 76, "C": 22}}, {"branches": 6, "range_cm-1": [1298, 1328], "kinetic_energy_percent": {"H": 76, "C": 21}}, {"branches": 16, "range_cm-1": [1423, 1478], "kinetic_energy_percent": {"H": 96}}, {"branches": 4, "range_cm-1": [3018, 3022], "kinetic_energy_percent": {"H": 97}}, {"branches": 4, "range_cm-1": [3037, 3042], "kinetic_energy_percent": {"H": 97}}, {"branches": 8, "range_cm-1": [3112, 3125], "kinetic_energy_percent": {"H": 91}}, {"branches": 4, "range_cm-1": [3131, 3134], "kinetic_energy_percent": {"H": 91}}, {"branches": 4, "range_cm-1": [3161, 3162], "kinetic_energy_percent": {"H": 91}}], "zero_point_energy_meV_per_atom": 216.3, "vibrational_free_energy_meV_per_atom": {"50 K": 216, "100 K": 215, "200 K": 209, "298 K": 199, "600 K": 149, "1000 K": 46}, "vibrational_entropy_J_per_K_mol_atoms": {"50 K": 1.3, "100 K": 3.6, "200 K": 7.8, "298 K": 11.4, "600 K": 20.3, "1000 K": 29.1}, "isochoric_heat_capacity_J_per_K_mol_atoms": {"50 K": 2.2, "100 K": 4.6, "200 K": 7.8, "298 K": 10.1, "600 K": 15.4, "1000 K": 19.1}, "isochoric_specific_heat_at_298_K_J_per_g_K": 1.25, "mean_on_site_force_constant_N_per_m": {"C": 775, "H": 221, "P": 857, "O": 353}, "rms_displacement_along_one_axis_at_298_K_Å": null, "rms_displacement_along_one_axis_at_0_K_Å": null, "rms_displacement_by_axis_at_298_K_Å": null}, "ground_state": {"method": "r²SCAN+rVV10", "program": "dft", "energy_above_hull_meV_per_atom": 0, "magnetic_order": "none"}, "notes_on_the_results": {"notes": ["For the interpolation, each force constant, apart from the dipoles' part, which is summed by Ewald's method, is shared among its pair's periodic images, with weights that fall as the seventh power of their distance, and the shares are then adjusted to meet Born and Huang's conditions of rotational invariance and zero stress. That leaves the modes at the superlattice's own wavevectors as they were calculated.", "The optical frequencies at Γ are without the shift of the longitudinal modes, which takes none above the highest.", "The zone's boundary is listed only where a wave doubles the cell. The softest mode there has 34% of its kinetic energy on P, 30% on O and 28% on C, and moves the atoms mostly along a.", "A mode at Γ or on the zone's boundary is too soft, beside the calculation's noise, to be sure of its frequency or that it's real, so the displacements are unsettled and may be far off, and the sums at 50 to 200 K are less sure than the rest.", "The dispersion's lines are in the reciprocal axes of the conventional cell, and run from Γ up to the wave that doubles the primitive cell. A point with * is interpolated, which is least sure for the lowest branches, and can make a real mode imaginary, or an imaginary one real. At ζ = 0 the longitudinal modes have their shift for that direction. Only the lowest and the highest modes are listed, and … stands for the rest.", "The remaining notes are on the crystal's structure and ground state.", "Learned potentials relaxed some other structures of this formula and put them higher, and DFT didn't calculate them, so one may still be lower."]}, "run_times": {"this_property": ["r²SCAN+rVV10 single point, 287 runs: from 5 s (42 atoms, 32 k-points) to 42 s (84 atoms, 16 k-points) on 16 vCPUs, summing to 77 min.", "r²SCAN DFPT permittivity and Born charges with their ground state (42 atoms, 24 k-points, further k-points of its own for the field's response): 11 s on 16 vCPUs (AMD EPYC).", "phonopy, phonon spectrum and thermal properties from given force constants (42 atoms): 17 s on 4 vCPUs (AMD EPYC).", "phonopy, phonon spectrum and thermal properties from given force constants (42 atoms): 2.9 min on 1 vCPU (Intel Xeon).", "phonopy, phonon density of states from given force constants (42 atoms): 49 s on 1 vCPU (Intel Xeon).", "phonopy, phonon dispersion from given force constants (42 atoms): 3 s on 1 vCPU (Intel Xeon).", "Together these used 21 vCPU-hours."]}}